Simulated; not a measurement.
{"formula": "NiPt4Zn3", "space_group": "I4/mmm", "property": "magnetic ground state among collinear orders", "method": {"name": "r²SCAN", "program": "dft", "known_error": "On metals of V to Ni other than oxides and halides in our tests, it told rightly whether a magnet has a net moment or is an antiferromagnet in 82 of 96, made strong magnets' net moments 14% too large on average, and gave moments to 13 of 22 that have no magnetic order. Its competing phases and elements may have used one too. Put on one zero, their energies agreed within 0.13 meV per atom in nine of ten, but about one magnetic run in fifty ended in another state."}, "notes": ["The moments are spins alone, and a site's is that within a sphere whose radius is about 0.4 of its atom's shortest bond.", "The values with spin–orbit coupling rest on a further run, with no atom moved and the spins started along c. All the others leave it out.", "r²SCAN can give a metal moments that are too large, or that the real one lacks, and can choose the wrong order."], "caution": "Some of these results are doubtful; see the notes after them.", "structure": {"cell": {"a": 3.992, "c": 13.947}, "sites": [["Ni", "2a", 0, 0, 0], ["Pt", "8g", 0, 0.5, 0.1237], ["Zn", "2b", 0, 0, 0.5], ["Zn", "4e", 0, 0, 0.2504]], "relaxed_in": "r²SCAN", "starting_structure": "a calculated one from the Alexandria database"}, "values": {"magnetic_order": "antiferromagnetic", "kind_of_order_is_decided_in_this_method": false, "net_moment_μB_per_formula_unit": 0.0, "site_moments_μB": {"Ni": [0.99, -0.99]}, "with_spin_orbit": {"sizes_of_spin_moments_μB": {"Ni": 0.98}}, "without_it_on_the_same_k_points": {"sizes_of_spin_moments_μB": {"Ni": 1.0}}, "list_of_orders": [{"order": "the ground state's order (spins opposed in all of the Ni–Ni pairs at 4.00 Å and half at 7.51 Å)", "energy_meV_per_magnetic_atom": -4.3}, {"order": "parallel spins", "energy_meV_per_magnetic_atom": 0}, {"order": "spins opposed in none of the Ni–Ni pairs at 4.00 Å and half at 7.51 Å", "energy_meV_per_magnetic_atom": 10.0}, {"order": "spins opposed in none of the Ni–Ni pairs at 4.00 Å and all at 7.51 Å", "energy_meV_per_magnetic_atom": 30}]}, "ground_state": {"method": "r²SCAN", "program": "dft", "energy_above_hull_meV_per_atom": 4}, "notes_on_the_results": {"notes": ["By their coarse meshes of k-points, the list's energies can be several meV off.", "The magnetic order is undecided, since the lowest states are too close to rank with confidence. One of them has a net moment of 1.4 μB per formula unit, and the values are for another. Spins are opposed in all of the Ni–Ni pairs at 3.99 Å and in none at 5.65 Å. The spins form alternating (110) layers, 2.8 Å apart.", "This is the lowest state found from six collinear starts. The list's distances and energies, per Ni, are from rougher runs with fewer k-points, on the structure relaxed from parallel spins. With the two compared states relaxed and with the full k-points, this state lies 3.5 meV per Ni below parallel spins. The list leaves out further states, from +45 up."]}}